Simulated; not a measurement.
{"formula": "CaMg2TeO6", "space_group": "R3", "property": "relaxed structure and formation energy", "method": {"name": "r²SCAN", "program": "dft", "known_error": "On oxides and halides in our tests, it missed measured formation enthalpies by 0.07 eV per atom and volumes by 1% on average. Its competing phases and elements may have used any of our builds. Put on one zero, their energies agreed within 0.13 meV per atom in nine of ten, but about one magnetic run in fifty ended in another state."}, "notes": ["A learned potential took the relaxation's first steps, and DFT finished it. No distortion of lower symmetry was looked for, except any that an order of spins or orbitals brings, so the crystal may be unstable against one.", "The values with spin–orbit coupling rest on a further run, with no atom moved. All the others leave it out.", "The hull is built from a list of measured and predicted phases of these elements, in the same method. Most of those were relaxed by a learned potential and then loosely by DFT, which in a few left the potential's cell as it was.", "A label such as Mg1 counts that element's sites, in the structure's order.", "The formation energy is relative to fcc Ca, hcp Mg, trigonal Te and O₂ molecules.", "Our list of phases has no other structure of this formula, so none was compared.", "The gap in r²SCAN is typically 20 to 30% too narrow, by our tests."], "structure": {"cell": {"a": 5.295, "c": 14.387}, "sites": [["Ca", "3a", 0, 0, 0], ["Mg", "3a", 0, 0, 0.2115], ["Mg", "3a", 0, 0, 0.7214], ["Te", "3a", 0, 0, 0.5185], ["O", "9b", 0.0248, 0.3436, 0.1175], ["O", "9b", 0.0714, 0.7004, 0.272]], "relaxed_in": "r²SCAN", "before_relaxation": {"source": "a calculated one from the Alexandria database", "space_group": "R3", "cell": {"a": 5.358, "c": 14.549}, "sites": [["Ca", "3a", 0, 0, 0], ["Mg", "3a", 0, 0, 0.2122], ["Mg", "3a", 0, 0, 0.7221], ["Te", "3a", 0, 0, 0.519], ["O", "9b", 0.0241, 0.342, 0.1181], ["O", "9b", 0.0711, 0.7, 0.2728]]}}, "values": {"formation_energy_eV_per_atom": -2.394, "energy_above_hull_meV_per_atom": 49, "cohesive_energy_eV_per_atom": 4.88, "band_gap_eV": 3.86, "gap_is_direct": false, "least_direct_gap_eV": 4.16, "density_g_per_cm3": 4.45, "volume_Å3_per_atom": 11.65, "magnetic_order": "none", "formation_energy_with_spin_orbit_eV_per_atom": -2.387, "band_gap_with_spin_orbit_eV": 3.86, "least_direct_gap_with_spin_orbit_eV": 4.16, "dimensions_of_bonding": 3, "is_polar": true, "nearest_neighbours_Å": {"Te–O": 1.94, "Mg–O": 2.0, "Ca–O": 2.23}, "neighbours": {"Ca": "6 O (3 at 2.23 and 3 at 2.44 Å) [CaO₆ octahedron, angles 77 to 105°]", "Mg1": "6 O (3 at 2.00 and 3 at 2.22 Å) [MgO₆ octahedron, uneven bonds, angles 77 to 103°]", "Mg2": "6 O (3 at 2.08 and 3 at 2.23 Å) [MgO₆ octahedron, angles 70 to 102°]", "Te": "6 O at 1.94 Å [TeO₆ octahedron, angles 83 to 97°]", "O1": "1 Te at 1.94 Å, 2 Mg at 2.08 and 2.22 Å and 1 Ca at 2.44 Å", "O2": "1 Te at 1.94 Å, 2 Mg at 2.00 and 2.23 Å and 1 Ca at 2.23 Å"}, "shortest_distances_of_other_pairs_Å": {"Ca–Mg": 3.04, "Mg–Mg": 3.8}, "lowest_mixture_of_other_formulas": [{"formula": "Mg3TeO6", "space_group": "R-3", "share_of_atoms": 0.5, "formation_energy_eV_per_atom": -2.336, "structure_is_from": "the Materials Project"}, {"formula": "Ca2MgTeO6", "space_group": "P2_1/c", "share_of_atoms": 0.5, "formation_energy_eV_per_atom": -2.55, "structure_is_from": "Alexandria"}], "energy_above_that_mixture_meV_per_atom": 49}, "notes_on_the_results": {"notes": ["Through its 6 O, Ca shares a face with 1 Mg, edges with 3 Mg, and corners with 3 Mg and 6 Te. Through its 6 O, Mg1 shares a face with 1 Ca, edges with 3 Te, and corners with 3 Ca and 6 Mg (Mg–O–Mg 124 to 139°). Through its 6 O, Mg2 shares a face with 1 Te, edges with 3 Ca, and corners with 6 Mg (Mg–O–Mg 124 to 139°) and 3 Te. Through its 6 O, Te shares a face with 1 Mg, edges with 3 Mg, and corners with 6 Ca and 3 Mg.", "No moments survive from a start with parallel spins.", "The band gap is indirect, from a point near k = (0.22, 0.23, 0.78) to Γ. The least direct gap lies at Γ. Here k is in the reciprocal axes of the conventional cell."]}, "run_times": {"relaxation_and_ground_state": ["The learned potential PET-MAD, first guess at the structure, which DFT may not use (10 atoms): 13 s on 4 vCPUs (AMD EPYC).", "r²SCAN single point, 3 runs (10 atoms): from 6 s (4×4×4 k-mesh) to 16 s (7×7×7 k-mesh) on 4 vCPUs (AMD EPYC), summing to 32 s.", "r²SCAN relaxation (10 atoms, 98 k-points, 5 steps): 11 s on 4 vCPUs (AMD EPYC).", "r²SCAN single point with band energies, 3 runs (10 atoms, 98 k-points): from 9 s (bands at 18 k-points) to 15 s (bands at 91 k-points) on 4 vCPUs (AMD EPYC), summing to 33 s.", "r²SCAN+SOC single point with band energies (10 atoms, 4×4×4 k-mesh, bands at 11 k-points): 16 s on 4 vCPUs (AMD EPYC).", "Together these used 7.0 vCPU-minutes."]}}